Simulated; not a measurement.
{"formula": "Nb5O9", "space_group": "P-1", "property": "magnetic moments under pressure", "method": {"name": "r²SCAN, from cells of slightly less and more volume with the shape and atoms relaxed, at 0 K", "program": "dft", "known_error": "In our tests of r²SCAN on three strongly magnetic metals, the net moment's fall with pressure was within 12% of the measured one in two of them, but three times too small in YFe₂, and in 29 crystals whose d ln m/d ln V was 1 or more, another meta-GGA found no magnetic order in half, and typically differed by a factor of two in the rest."}, "notes": ["The remaining notes are on the crystal's structure and ground state.", "Without a U, r²SCAN can turn an insulating oxide or halide with moments into a metal.", "r²SCAN can give a metal moments that are too large, or that the real one lacks, and can choose the wrong order."], "values": {"log_moment_slope_with_log_volume": 2.18, "hydrostatic_bulk_modulus_GPa": 189}, "structure": {"cell": {"a": 5.789, "b": 7.603, "c": 8.778, "alpha": 69.17, "beta": 76.22, "gamma": 67.78}, "sites": [["Nb", "1a", 0, 0, 0], ["Nb", "1c", 0, 0.5, 0], ["Nb", "2i", 0.2537, 0.1759, 0.568], ["Nb", "2i", 0.3314, 0.6577, 0.5575], ["Nb", "2i", 0.3405, 0.1833, 0.1892], ["Nb", "2i", 0.3634, 0.644, 0.2428], ["O", "2i", 0.0324, 0.1706, 0.7653], ["O", "2i", 0.072, 0.1882, 0.4071], ["O", "2i", 0.0853, 0.1879, 0.0757], ["O", "2i", 0.2558, 0.4502, 0.4736], ["O", "2i", 0.2626, 0.4722, 0.1477], ["O", "2i", 0.2607, 0.486, 0.8024], ["O", "2i", 0.3765, 0.8449, 0.9807], ["O", "2i", 0.4326, 0.8657, 0.312], ["O", "2i", 0.426, 0.8694, 0.6301]], "relaxed_in": "r²SCAN", "starting_structure": "a guess, made by putting other elements into another crystal's structure, and relaxing or resizing it with learned potentials"}, "ground_state": {"method": "r²SCAN", "program": "dft", "energy_above_hull_meV_per_atom": 78, "magnetic_order": "ferromagnetic"}, "notes_on_the_results": {"notes": ["With 2% less and more volume (steps of 0.02 in ln V), and the shape and atoms relaxed, in the same magnetic order, the pressure changes by +3.89 and −3.66 GPa, which is a bulk modulus of 189 GPa. Each 1% of volume changes a by 0.58%, b by 0.30% and c by 0.16%, and the angles too.", "The integral of the spin density's size, which is 0.09 μB per atom, changes by −4.45% when squeezed and by +4.27% when stretched, so d ln m/d ln V is 2.18. The net moment changes by −0.021 and +0.017 μB per formula unit.", "The remaining notes are on the crystal's structure and ground state.", "Another structure of this formula, one built by analogy with a form of V₅O₉, in space group P1, lies 9 meV per atom below the crystal."]}, "run_times": {"this_property": ["r²SCAN relaxation in a fixed cell, 11 runs (28 atoms, 315 k-points, spin-polarised): from 4.1 min (4 steps) to 8.8 min (8 steps) on 16 vCPUs (AMD EPYC), summing to 70 min."]}}